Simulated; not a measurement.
{"formula": "LiCuF5", "space_group": "C2/c", "property": "orbital make-up of the electronic states", "method": {"name": "r²SCAN, with Löwdin's projections of the states", "program": "our DFT code", "known_error": "In our tests on 61 crystals, our DFT code and VASP agreed within 0.05 eV on a centre and 1 point on a share nine times in ten, but another choice of orbitals often changes a share by 10 to 60% of itself, and typically moves a centre by 0.1 eV, or by 0.3 for an early metal's d and 0.7 for a metal's p."}, "notes": ["Our DFT code projects the states on free atoms' orbitals, made orthogonal by Löwdin's method, and our own script averages over energy, so counts and shares are approximate.", "A shell's centre is the mean energy of the middle 80% of its filled states, over all its element's atoms, and its marks are the means around their 10% and 90% points. Its count includes its share of the bonds, so a formally empty shell has one too.", "What a shell has below the lowest energy that is counted, as in the 2s bands of N, O and F, is left out, so its count can be short.", "Energies are from the valence-band top, and states are counted down to −12 eV. A shell may have gaps between its marks, so its centre is a mean and needn't be a level. Weight in a distant band can pull a mark far out, and the centre too.", "The shares of the highest filled and the lowest empty state are means over any states that are degenerate with them. Those within 0.3 eV can differ, since a flatter band nearby can outweigh that state.", "The rest of the states lies in shells that aren't named, such as most elements' outer s, or in no orbital, as between the atoms. Most metals' empty p shells aren't projected on, so their neighbours' counts and shares take in part of that weight.", "The remaining notes are on the crystal's structure and ground state.", "r²SCAN can choose the wrong magnetic order, or give one to a crystal that really has none."], "caution": "The crystal's structure or ground state is in some doubt; see the notes after the results.", "structure": {"cell": {"a": 7.254, "b": 7.341, "c": 7.231, "beta": 117.02}, "sites": [["Li", "4e", 0, 0.1084, 0.25], ["Cu", "4c", 0.25, 0.25, 0], ["F", "4e", 0, 0.7144, 0.25], ["F", "8f", 0.1157, 0.2886, 0.1471], ["F", "8f", 0.1923, 0.0154, 0.99]], "relaxed_in": "r²SCAN", "starting_structure": "a calculated one from the Alexandria database"}, "values": {"filled_shells": {"Cu 3d": {"electrons_per_atom": 8.5, "centre_eV": -4.13, "lower_mark_eV": -5.6, "upper_mark_eV": -1.1}, "F 2p": {"electrons_per_atom": 5.5, "centre_eV": -1.96, "lower_mark_eV": -4.8, "upper_mark_eV": -0.7}}, "shares_within_0.3_eV_of_the_valence_band_top_percent": {"F 2p": 68, "Cu 3d": 30, "the rest": 2}, "shares_within_0.3_eV_of_the_conduction_band_bottom_percent": {"F 2p": 59, "Cu 3d": 39, "the rest": 3}, "shares_of_the_highest_filled_state_percent": {"F 2p": 68, "Cu 3d": 30, "the rest": 2}, "shares_of_the_lowest_empty_state_percent": {"F 2p": 54, "Cu 3d": 43, "the rest": 3}}, "ground_state": {"method": "r²SCAN", "program": "our DFT code", "energy_above_hull_meV_per_atom": 68, "magnetic_order": "antiferromagnetic"}, "notes_on_the_results": {"notes": ["The remaining notes are on the crystal's structure and ground state.", "Without a U, the gap in r²SCAN of a compound with moments on an open d shell can be several times too narrow."]}, "run_times": {"this_property": ["Our DFT code, r²SCAN single point with density of states (14 atoms, 180 k-points, 1,296-point k-mesh for the density of states, spin-polarised): 2.3 min on 16 vCPUs (Intel Xeon)."]}}